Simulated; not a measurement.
{"reaction": "Bi(NMe2) → Bi + NMe2", "what": "Loss of NMe2 from (dimethylamido)bismuth as a radical, in the gas", "ligands": {"NMe2": "dimethylamido"}, "about": "Each species is calculated as one uncharged molecule in vacuum, in its lowest form found, whatever its form in a real solid, liquid or vapour. Molecules are chosen to fill series, and some have never been made.", "series": ["Loss of NMe2 from M(NMe2) as a radical, in the gas", "Loss of X from BiX as a radical, in the gas", "Loss of NMe2 from Bi(NMe2)ₙ as a radical, in the gas"], "method": {"program": "The DFT code, in Gaussian basis sets, with all electrons and scalar relativity (X2C).", "structures": "Shapes, conformers and spins were searched with the learned potential OrbMol-v2. The lowest few of each spin were then relaxed in PBE0-D3(BJ), which also gave the harmonic vibrations. That used x2c-TZVPPall on C and H, and the energies' basis on other atoms.", "energies": "Single points on those structures, each with a search for lower electronic states, in x2c-TZVPPall (quadruple zeta from K on) with added diffuse functions, and with no counterpoise correction. Open shells are unrestricted, and so is a singlet where that lowers it. Each species has the spin that is lowest in ωB97M-V, which is the main method. ωB97M(2) is a double hybrid.", "CCSD(T)": "On restricted Hartree–Fock orbitals, in x2c-TZVPPall, plus MP2's change on going to x2c-QZVPPall with added diffuse functions. Hf to Hg instead have cc-pwCVTZ-PP and cc-pwCVQZ-PP, with core potentials. The valence is correlated, with any shells just under it, and the rest is frozen. It isn't extrapolated to a complete basis.", "thermal_terms": "An ideal gas at 1 bar, of rigid rotors with PBE0-D3(BJ)'s unscaled harmonic vibrations. The entropy of modes under about 100 cm⁻¹ is damped by Grimme's formula. Only one conformer counts, so entropies and free energies of floppy molecules are rough. All the methods share these terms, and the spin–orbit shift.", "charges_and_bond_orders": "Intrinsic charges and spin populations come from the DFT code's own form of intrinsic atomic orbitals, and bond orders are Wiberg–Mayer indices in similar orbitals.", "spin_orbit_coupling": "Its shift is that of self-consistent two-component PBE0, in a triple-zeta basis with spin–orbit core potentials on heavy atoms. A light degenerate radical has its first-order lowering instead, and a free F, Cl or Br atom has its hydride's shift plus that lowering (an atom's from the DFT code's built-in PBE atom)."}, "check_against_measurements": "This reaction counts as unchecked, as the check had too few cases like it. On 36 measured main-group bond enthalpies (nearly all to H, halogens or alkyls, and none of them to Ga or In), ωB97M-V is off by a mean of 10 kJ/mol (3.1%), and passes the marks that were set beforehand.", "check_of_the_search": "Of 139 random reactions that were searched again, with 2.5 times the effort and other random starts, 0 of 263 species and 2 of 32 saddles came out over 4 kJ/mol lower. The largest fall in a barrier was 41 kJ/mol (13%). The reaction enthalpies moved by a mean of 0.1 kJ/mol (0.04%). That leaves out 1 whose repeat hadn't ended.", "doubts": ["Some of these results are doubtful; see the notes after them."], "products_less_reactants": {"enthalpy_at_298_K_kJ_per_mol": {"ωB97M-V": 143.0, "PBE0-D3(BJ)": 141.7, "r²SCAN-D4": 131.8, "ωB97M(2)": 149.6, "CCSD(T)": 141.6}, "agreement": "The 5 values agree on its sign. They span 18 kJ/mol, or 12% of ωB97M-V's.", "its_parts_kJ_per_mol": {"ωB97M-V electronic energy": 157.8, "spin–orbit shift": -9.2, "PBE0-D3(BJ) zero-point energy": -8.8, "heating to 298 K": 3.1}, "PBE0-D3(BJ)_entropy_at_298_K_J_per_mol_K": 120, "ωB97M-V_Gibbs_energy_at_1_bar_kJ_per_mol": {"298 K": 107, "500 K": 83, "700 K": 60}, "D3(BJ)_dispersion's_part_of_PBE0's_value_kJ_per_mol": 9.6}, "the_broken_bond_in_PBE0-D3(BJ)": {"ligand": "NMe2", "distances_Å": {"Bi–N": 2.121}, "bond_order": 1.02, "relaxed_force_constant_N_per_m": 234, "ligand's_intrinsic_charge_e": -0.28, "ligand's_Bader_charge_e": -0.44, "electronic_energy_to_part_the_unrelaxed_fragments_kJ_per_mol": 157, "their_relaxation_afterwards_kJ_per_mol": {"the rest": 0, "the ligand": -2}}, "ceilings_on_the_rate": {"method": "A rough ceiling, as no path was searched: the equilibrium constant, times the rate at which the two products would rejoin if every collision of hard spheres 5 Å across did so, and at most kT/h. A barrier to rejoining, a change of spin or the need to line up makes the real rate lower, perhaps by powers of ten. It's the forward rate alone, in the high-pressure limit, so a small molecule at a reactor's pressure can be far slower, and a surface far faster. The rates aren't checked against measurements, and an error of 10 kJ/mol changes one 8-fold at 300 °C. The methods share their entropies, whose error can be tenfold too, and isn't in the spread.", "200 °C": {"log10_of_the_rate_per_s": {"ωB97M-V": 0.2, "PBE0-D3(BJ)": 0.4, "r²SCAN-D4": 1.5, "ωB97M(2)": -0.5, "CCSD(T)": 0.4}, "spread_across_methods_in_powers_of_ten": 2.0, "in_ωB97M-V": {"set_by": "the products' parting", "ΔH_kJ_per_mol": 143, "log10_of_the_prefactor_of_exp(−ΔH/RT)_per_s": 16.0}}, "300 °C": {"log10_of_the_rate_per_s": {"ωB97M-V": 2.9, "PBE0-D3(BJ)": 3.1, "r²SCAN-D4": 4.0, "ωB97M(2)": 2.3, "CCSD(T)": 3.1}, "spread_across_methods_in_powers_of_ten": 1.6, "in_ωB97M-V": {"set_by": "the products' parting", "ΔH_kJ_per_mol": 143, "log10_of_the_prefactor_of_exp(−ΔH/RT)_per_s": 16.0}}, "400 °C": {"log10_of_the_rate_per_s": {"ωB97M-V": 4.8, "PBE0-D3(BJ)": 4.9, "r²SCAN-D4": 5.7, "ωB97M(2)": 4.3, "CCSD(T)": 4.9}, "spread_across_methods_in_powers_of_ten": 1.4, "in_ωB97M-V": {"set_by": "the products' parting", "ΔH_kJ_per_mol": 143, "log10_of_the_prefactor_of_exp(−ΔH/RT)_per_s": 15.9}}}, "species": [{"species": "Bi(NMe2)", "name": "(dimethylamido)bismuth", "formula": "C2H6BiN", "spin": "triplet", "⟨S²⟩_in_ωB97M-V": 2.006, "spins_tried": ["singlet", "triplet"], "electronic_energies_of_other_low_spins_over_this_one_kJ_per_mol": {"broken-symmetry singlet (a mixture of spins, with ⟨S²⟩ = 0.79 in ωB97M-V)": {"ωB97M-V": 9.9, "PBE0-D3(BJ)": 15.1, "r²SCAN-D4": 15.4, "ωB97M(2)": 11.6}}, "starts_relaxed": {"by the learned potential": 34, "by DFT, until clearly higher": 2}, "in_PBE0-D3(BJ)": {"bonds_to_the_centre": [{"ligand": "NMe2", "count": 1, "distances_Å": {"Bi–N": 2.121}, "bond_order": 1.02, "relaxed_force_constant_N_per_m": 234, "ligand's_intrinsic_charge_e": -0.28}], "centre's_charge_e": {"intrinsic": 0.28, "Bader": 0.44}, "centre's_intrinsic_spin_population": 1.83, "dipole_moment_D": 0.36, "highest_filled_level_eV": -4.98, "orbital_gap_eV": 2.52, "zero_point_energy_kJ_per_mol": 211.6, "entropy_at_298_K_J_per_mol_K": 347, "strongest_harmonic_infrared_bands_[cm⁻¹,km/mol]": [[984, 85], [1235, 44], [2959, 250], [3010, 103], [3103, 30]], "atoms_Å": "Bi 0.000 0.000 0.000; C -1.149 0.791 -2.769; N -1.121 1.159 -1.379; C -2.314 1.834 -0.944; H -1.976 0.105 -3.013; H -1.271 1.684 -3.396; H -0.215 0.308 -3.062; H -2.465 2.752 -1.528; H -2.237 2.122 0.106; H -3.220 1.219 -1.061"}}, {"species": "Bi", "name": "bismuth atom", "formula": "Bi", "spin": "quartet", "⟨S²⟩_in_ωB97M-V": 3.753, "spins_tried": ["doublet", "quartet"], "electronic_energies_of_other_low_spins_over_this_one_kJ_per_mol": {"broken-symmetry doublet (a mixture of spins, with ⟨S²⟩ = 1.76 in ωB97M-V)": {"ωB97M-V": 48.9, "PBE0-D3(BJ)": 59.1, "r²SCAN-D4": 55.4, "ωB97M(2)": 59.0}}, "in_PBE0-D3(BJ)": {"centre's_intrinsic_spin_population": 3.0, "dipole_moment_D": 0.0, "highest_filled_level_eV": -6.21, "orbital_gap_eV": 3.74, "zero_point_energy_kJ_per_mol": 0.0, "entropy_at_298_K_J_per_mol_K": 187, "atoms_Å": "Bi 0.000 0.000 0.000"}}, {"species": "NMe2", "name": "dimethylaminyl radical", "formula": "C2H6N", "smiles": "C[N]C", "spin": "doublet", "⟨S²⟩_in_ωB97M-V": 0.754}], "notes_on_the_results": {"doubts": ["In ωB97M-V the broken-symmetry singlet (a mixture of spins, with ⟨S²⟩ = 0.79 in ωB97M-V) of Bi(NMe2) is only 10 kJ/mol higher, which is too little to be sure of its spin."]}, "run_times": ["search over shapes, conformers and spins, with the learned potential OrbMol-v2, 2 runs (9 to 10 atoms): 11 to 38 s each on 4 vCPUs (AMD EPYC).", "PBE0-D3(BJ) relaxations and vibrations, in the DFT code, 3 runs (1 to 10 atoms): 16 to 605 s each on 4 vCPUs (AMD EPYC).", "single points in four functionals, with PBE0's charges and bond orders, in the DFT code, 5 runs (1 to 10 atoms): 11 to 247 s each on 4 vCPUs (AMD EPYC).", "PBE0 single points without and with spin–orbit coupling, in the DFT code, 3 runs (1 to 10 atoms): 6 to 49 s each on 4 vCPUs (AMD EPYC).", "CCSD(T) in a triple-zeta basis, and MP2 in a quadruple-zeta one, in the DFT code (10 atoms): 159 s on 16 vCPUs (AMD EPYC).", "CCSD(T) in a triple-zeta basis, and MP2 in a quadruple-zeta one, in the DFT code (1 atoms): 10 s on 4 vCPUs (AMD EPYC).", "CCSD(T) in a triple-zeta basis, and MP2 in a quadruple-zeta one, in the DFT code (9 atoms): 28 s on 8 vCPUs (AMD EPYC).", "PBE0-D3(BJ) single points of the two unrelaxed fragments, in the DFT code (9 atoms): 7 s on 4 vCPUs (AMD EPYC)."]}